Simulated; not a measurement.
{"material": "amorphous Sb₃₂Ge₂₅Ga₁₃Se₃₀", "nominal_atomic_percent": {"Ga": 13.0, "Ge": 25.0, "Sb": 32.0, "Se": 30.0}, "how_its_cells_were_made": "A learned potential (a NEP) cooled 6 melts of about 100 atoms (starting temperature 1200 K) at 0.7 K/ps, under 0.3 GPa, and another, PET-MAD, annealed them. VASP, in r²SCAN+rVV10 without spin, then relaxed each glass's atoms and volume at 0 K. The melts were cooled under a load, which was chosen to bring six trial glasses near their measured densities. So fast a quench leaves more disorder than a real glass has, and the composition may really crystallise or unmix.", "cell": "Number 5 of 6. One cell's values scatter about the glass's.", "atoms_in_the_cell": {"Ga": 13, "Ge": 24, "Sb": 31, "Se": 29}, "structure": {"method": "A learned potential's quench, last relaxed in r²SCAN+rVV10 by our DFT code.", "cubic_cell_side_angstrom": 13.805, "positions_angstrom": {"Ga": [[0.32, 8.48, 11.37], [5.85, 0.7, 10.31], [9.87, 3.87, 1.17], [0.85, 6.64, 0.71], [4.58, 5.47, 2.39], [4.28, 5.1, 10.32], [4.12, 11.97, 12.75], [4.35, 7.83, 7.71], [7.69, 7.07, 1.23], [2.11, 9.6, 0.72], [5.7, 10.08, 0.86], [12.68, 1.03, 0.02], [9.21, 0.42, 12.25]], "Ge": [[4.47, 11.22, 6.33], [13.28, 4.21, 9.28], [13.57, 0.35, 10.41], [10.47, 7.49, 8.77], [7.85, 5.86, 3.3], [0.1, 2.45, 5.32], [0.25, 6.72, 9.56], [5.81, 4.19, 13.21], [2.53, 2.48, 5.78], [6.44, 6.46, 7.77], [13.06, 7.79, 4.15], [12.83, 10.28, 4.73], [1.67, 6.18, 5.11], [11.03, 11.49, 9.84], [8.63, 7.46, 7.0], [7.27, 10.97, 11.71], [12.93, 11.97, 11.3], [9.52, 6.32, 5.02], [8.11, 9.82, 6.43], [9.72, 13.56, 9.9], [9.84, 11.52, 5.99], [11.43, 6.26, 12.49], [10.43, 9.2, 10.56], [2.96, 1.66, 12.96]], "Sb": [[10.76, 11.28, 3.48], [11.83, 4.58, 2.82], [1.55, 13.6, 8.47], [13.02, 2.0, 2.7], [9.48, 12.07, 13.76], [1.28, 11.0, 3.66], [5.27, 2.93, 1.84], [4.42, 10.27, 8.8], [6.24, 10.22, 4.54], [7.23, 10.48, 8.88], [12.93, 0.36, 6.93], [4.86, 2.86, 8.99], [6.94, 13.03, 4.0], [4.73, 1.29, 4.69], [12.96, 4.66, 6.53], [12.38, 12.16, 0.15], [6.51, 6.6, 10.43], [12.15, 11.3, 7.32], [11.88, 8.82, 12.76], [10.5, 3.87, 5.33], [2.1, 2.58, 8.42], [8.71, 0.16, 6.05], [10.92, 0.37, 3.77], [7.44, 13.3, 8.55], [8.72, 0.23, 1.9], [3.24, 13.76, 2.58], [10.76, 5.2, 10.09], [6.4, 3.92, 6.82], [11.5, 1.59, 9.11], [8.08, 4.2, 10.82], [1.96, 10.31, 6.32]], "Se": [[8.47, 3.28, 8.32], [0.48, 1.93, 12.13], [5.79, 6.51, 4.21], [13.66, 8.63, 1.68], [7.93, 3.45, 2.68], [2.66, 6.26, 8.73], [5.1, 9.75, 12.26], [12.68, 7.8, 7.7], [6.96, 1.28, 12.31], [7.88, 9.39, 1.59], [2.44, 2.3, 1.62], [10.65, 7.87, 3.57], [8.53, 8.89, 11.94], [10.68, 2.34, 13.12], [3.28, 8.19, 5.51], [5.48, 6.56, 0.34], [3.56, 4.58, 5.39], [2.09, 5.6, 2.55], [5.83, 12.49, 0.57], [3.82, 13.33, 10.77], [3.92, 9.22, 2.2], [9.19, 5.7, 13.5], [3.38, 4.24, 12.47], [1.1, 13.51, 4.07], [13.19, 5.0, 13.51], [1.91, 11.88, 13.77], [2.21, 7.79, 12.83], [4.57, 13.52, 6.84], [0.9, 10.62, 10.41]]}}, "density": {"method": "The volume that VASP's r²SCAN+rVV10 gave after the learned potential's quench.", "known_error": "It was about 4% under the measured density in 32 chalcogenide glasses and films.", "g_per_cm3": 5.5}, "thermal_conductivity": {"method": "Calculated by the harmonic theory of Allen and Feldman, in r²SCAN+rVV10 without spin, by our plane-wave PAW DFT code. That relaxed the cell's atoms again at its volume, to 0.003 eV/Å, and found its force constants by perturbation theory, at 420 eV and Γ. They were interpolated to 4×4×4 wavevectors. The long-ranged forces of the Born charges are left out in this cell, where the filled and empty levels at that k-point, which may be a defect's, lie within 0.5 eV, and the levels there are smeared by 0.05 eV. A mode's diffusivity sums its couplings to the others by the heat flux, and we gave that sum's delta function a Gaussian's standard deviation of 0.43 meV, which is four spacings of the lower half of the modes. The modes have Bose–Einstein statistics, and the structure is frozen at every temperature. Anharmonicity, the long free paths of sound waves, any electrons' heat and a film's interfaces are left out.", "known_error": "It usually reads low, and it failed its check on changes. For about 35 chalcogenide glasses and films at room temperature, it gave a median of about 0.75 of the measured value, and 0.6 to 1.15 for eight in ten. Most bulk selenides read about 0.7, as did Ge₂Sb₂Te₅, the best-measured film, while one laboratory's films and two Te-rich glasses mostly read high. It followed the changes among bulk Ge–Ga–Se glasses, but among like tellurides it did worse than assuming none. Other temperatures are unchecked, and many such glasses soften or crystallise below 600 K.", "at_300_k_w_per_m_k": 0.197, "along_x_y_and_z_at_300_k_w_per_m_k": [0.22, 0.183, 0.187], "by_temperature_w_per_m_k": {"100 K": 0.178, "150 K": 0.189, "200 K": 0.193, "250 K": 0.195, "300 K": 0.197, "400 K": 0.198, "500 K": 0.199, "600 K": 0.199}}, "run_times": ["r²SCAN+rVV10 relaxation, perturbation theory and Allen–Feldman sums in our DFT code (97 atoms): 2,608 s on 16 vCPUs (AMD EPYC)."]}